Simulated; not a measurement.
{"formula": "BaFeC", "space_group": "P4/nmm", "property": "one free layer's structure and bands, and the energy to peel it off the crystal", "method": {"name": "r²SCAN+rVV10", "program": "dft", "known_error": "Layers with moments or a Hubbard U are all but untested against measurement, and in our tests of r²SCAN+rVV10 on others its exfoliation energies lay within the wide scatter of measurements for three crystals and 35% under the one measurement for a fourth, and of gapless layers only graphene has been compared, whose work function it put 0.3 eV too low."}, "notes": ["The layer's values leave out spin–orbit coupling.", "The free layer keeps the order of spins that it has within the crystal, and no other was tried.", "r²SCAN can give a metal moments that the real one lacks, so the layer's may be false, and so may the bands that it has with them.", "The layer was relaxed with about 14 Å of vacuum between its images, keeping its symmetry, and wasn't tested for distortions or unstable vibrations. Its cell is converged to about 0.3% by its stress, with any steps made between relaxations in fixed cells.", "The space group and the ground state are the bulk crystal's, as are the sizes of the errors in the later notes, though their warnings about the method hold for the layer too.", "The remaining notes are on the crystal's structure and ground state.", "r²SCAN puts the magnetic metals Cr, Fe and Co too low in energy beside many of their compounds, so one that has been made can seem unstable, most of all where that element is among its competing phases.", "r²SCAN+rVV10 can give a metal moments that are too large, or that the real one lacks, and can choose the wrong order."], "caution": "Some of these results are doubtful; see the notes after them.", "values": {"exfoliation_energy_meV_per_Å2": 64.5, "exfoliation_energy_meV_per_atom": 137, "layer_band_gap_eV": 0.0, "layer_states_at_fermi_level_per_eV_per_atom": 1.08, "layer_work_function_eV": 3.17, "layer_magnetic_order": "antiferromagnetic", "layer_thickness_between_outermost_nuclei_Å": 5.27, "layer_strain_when_freed_percent": -0.6, "layer_spacing_in_the_crystal_Å": 9.58, "shortest_contact_between_layers_Å": 4.92}, "structure": {"free_layer": {"layer_group_in_its_standard_setting": "p4/nmm", "cell": {"a": 3.55, "b": 3.55, "gamma": 90.0}, "columns": ["element", "x", "y", "height_Å", "moment_within_its_sphere_μB"], "atoms": [["Ba", 0.5, 0.5, -2.634, 0.0], ["Ba", 0.0, 0.0, 2.634, 0.0], ["Fe", 0.0, 0.5, 0.0, -1.25], ["Fe", 0.5, 0.0, 0.0, 1.25], ["C", 0.0, 0.0, -0.794, 0.0], ["C", 0.5, 0.5, 0.794, 0.0]], "relaxed_in": "r²SCAN+rVV10"}, "bulk_crystal": {"origin_choice": 2, "cell": {"a": 3.571, "c": 9.58}, "sites": [["Ba", "2c", 0.25, 0.25, 0.2796], ["Fe", "2a", 0.75, 0.25, 0], ["C", "2c", 0.25, 0.25, 0.9172]], "relaxed_in": "r²SCAN+rVV10", "starting_structure": "a calculated one from the Alexandria database"}}, "ground_state": {"method": "r²SCAN+rVV10", "program": "dft", "energy_above_hull_meV_per_atom": 177, "magnetic_order": "antiferromagnetic"}, "notes_on_the_results": {"notes": ["Those differ slightly, which adds to the error of any difference between the runs, and can by itself fail a check.", "The search for a better stacking stopped, since the crystal's electrons seem to fall to a lower state as soon as the layers slide. In the DFT code a slip of only 0.12 Å ended 7.5 meV per atom lower than the forces and stresses account for, so the crystal's own energy and bands may be those of a higher state. The exfoliation energy and the free layer's values may share that fault.", "The shortest contact between the crystal's layers is Ba–Ba, which may be partly a chemical bond, unlike those in the van der Waals crystals of our tests."]}, "run_times": {"this_property": ["r²SCAN+rVV10 single point, 2 runs (6 atoms, 1,792 k-points, spin-polarised): 18 s to 1.9 min each on 16 vCPUs (AMD EPYC).", "r²SCAN+rVV10 single point, 2 runs (6 atoms, 256 k-points, spin-polarised, cell with vacuum): 96 s to 2.0 min each on 4 vCPUs (AMD EPYC).", "r²SCAN+rVV10 relaxation in a fixed cell, 3 runs (6 atoms, 256 k-points, spin-polarised, cell with vacuum): from 86 s (5 steps) to 2.0 min (4 steps) on 16 vCPUs (AMD EPYC), summing to 5.3 min.", "r²SCAN+rVV10 single point with band energies (6 atoms, 256 k-points, bands at 120 k-points, spin-polarised, cell with vacuum): 47 s on 16 vCPUs (AMD EPYC).", "Together these used 2.4 vCPU-hours."]}}